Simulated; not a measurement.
{"formula": "BiCuOTe", "space_group": "P4/nmm", "property": "barrier to an ion's migration", "of": {"ion": "Cu", "charge": 1, "mechanism": "interstitial", "path": "the easiest"}, "method": {"name": "r²SCAN in a supercell, on paths from nudged elastic bands in the learned potential PET-MAD", "program": "The DFT code, with UPET 0.3.1 and ASE 3.30 for the paths", "known_error": "For insulators' own interstitials we have compared only four barriers with measurements, and plain r²SCAN was 0.2 to 0.4 eV too low for F in three fluorites, and 0.06 for Ag in AgBr."}, "notes": ["The barrier is the least energy, above the lowest form of one isolated interstitial, at which the hops that were found join into an endless path. The energy to make the interstitial, its binding to other defects, and zero-point motion are left out.", "The potential's own figures, the hops' lengths and the size corrections come from structures that the learned potential PET-MAD relaxed and DFT didn't. The potential was trained on r²SCAN, and has no notion of charge.", "Each energy has its own size correction, for the strain between the defect and its periodic copies, which the potential finds in a cell of 320 atoms.", "Fixed settings of the search for hops, unless a run says otherwise: BFGS relaxes the defect's forms to 0.015 eV/Å or for 150 steps, whichever comes first. Each hop is first relaxed halfway along, in up to 5 of the roomiest ways past the atoms in between. Only hops that may bear on a barrier, and a few more, get a band, by one of those ways. Another way gets one only if its middle lies below that band's top, so a lower way can be missed. A band starts with 5 to 9 images between its ends, and has springs of 1 eV/Å² and the improved tangent. FIRE moves it to 0.3 eV/Å or for 25 steps, and then, with its top image climbing and looser limits for the others, to 0.04 eV/Å or for 80 steps. A band that passes a resting place is split there. A top image that hasn't settled is then moved on its own, by BFGS. A hop is given up if its ends relax to other places, if over 0.12 eV/Å is left on its top image, or if an atom jumps over 2.2 Å between images. In a larger cell BFGS relaxes each form and saddle to 0.01 eV/Å or for 110 steps, with a saddle kept from moving along its unstable mode, or along its band if none is found. It counts as lost there if its fastest atom's distance to one of its 4 nearest neighbours changes by over 0.3 Å. Any band still running 120 minutes into the search is stopped, and so is any relaxation at 180 minutes.", "Fixed settings of the denser bands in PET-MAD: up to 12 hops that still have no saddle, and may decide the easiest path or the barrier that was asked for, get such bands from two starts, and keep the lower. Those have 7 to 35 images between their ends, whatever number the run has set, and springs of 5 eV/Å². FIRE moves them whole for up to 250 steps, and only then do their top images climb, by BFGS. They are given up 220 minutes into the search, and in this potential the search's other two limits on time are 180 minutes longer than usual.", "Fixed settings of DFT's correction of a hop: it takes up to 10 quasi-Newton steps, which start from the potential's force constants and move no atom over 0.2 Å. They end once the next is predicted to change the energy by under 0.02 eV, or 0.06 after the last that is allowed, and that change is added. A saddle whose first forces reach 0.15 eV/Å (rms) is also tested by a step off it, if any step is left.", "The values leave out spin–orbit coupling.", "The remaining notes are on the crystal's structure and ground state.", "r²SCAN puts Cu's and Ag's filled d levels too high, so such a compound's gap is typically 0.6 to 1.1 eV too narrow, and can close."], "caution": "Some of these results are doubtful; see the notes after them.", "values": {"barrier_eV": 0.1, "path_crosses_the_crystal": "in the ab plane", "hops_calculated_in_DFT": [{"between": "form A and form B", "length_Å": 1.6, "saddle_above_the_lowest_form_eV": 0.1}], "energy_above_the_lowest_form_eV": {"form A": 0.0, "form B": 0.05}, "neighbours_of_the_ion_that_moves_farthest": {"at_the_limiting_saddle": "3 Te at 2.50 to 2.60 Å, 1 more Te at 3.26 Å, 2 Bi at 3.55 to 4.13 Å, 3 Cu at 2.44 to 2.67 Å and 1 more Cu at 3.31 Å", "nearest_other_atom_there": "Cu at 3.56 Å", "nearest_Te_there_had_they_not_moved": "2.40 to 2.56 Å"}, "size_correction_in_the_barrier_eV": 0.0, "by_the_learned_potential_alone": {"barrier_eV": 0.06, "energies_along_the_limiting_hop_without_size_correction_eV": [0.0, 0.02, 0.05, 0.06, 0.06, 0.03, 0.01], "limiting_hop_bows_by_Å": 0.0}}, "structure": {"origin_choice": 2, "cell": {"a": 4.026, "c": 9.644}, "sites": [["Bi", "2c", 0.25, 0.25, 0.3741], ["Cu", "2a", 0.75, 0.25, 0], ["O", "2b", 0.75, 0.25, 0.5], ["Te", "2c", 0.25, 0.25, 0.8219]], "relaxed_in": "r²SCAN", "starting_structure": "a calculated one from the Materials Project"}, "ground_state": {"method": "r²SCAN", "program": "dft", "energy_above_hull_meV_per_atom": 24, "magnetic_order": "none"}, "notes_on_the_results": {"notes": ["The supercell has 64 atoms and repeats every 11.4 Å, with the crystal's lattice held. The interstitial is made by adding Cu⁺, against a uniform background charge, so no polaron goes with it. The crystal's gap is too narrow to tell whether the interstitial keeps that charge, or passes some of it to the bands.", "As the potential relaxes it, without DFT, the interstitial can rest in several forms. Form A is a pair of Cu atoms 2.54 Å apart, in place of one on a site of Cu. Form B, which is as low, is at (0.25, 0.25, 0.11), with 1 Bi at 2.75 Å, 5 Te at 2.76 to 2.97 Å and 4 Cu at 2.45 Å.", "On the potential's interstitial and saddle, r²SCAN found forces of 0.07 eV/Å (rms). Relaxing them in r²SCAN moved atoms by up to 0.11 Å. That took 1 step for the interstitial and 1 step for the saddle.", "No barrier is given for all three directions, since the search in the learned potential found no path in all three directions among the hops of up to 6.3 Å that it screened. It dropped 2 of those, for lying over about 5 eV halfway or for sliding to another resting place. Longer hops, and paths by way of any but the lowest few resting places, weren't tried.", "In the supercell the potential has 0.06 eV for the saddle that limits its own easiest path, and on the same structures, with no atom moved, a second potential, PET-OMat, has 0.13 eV.", "The search follows a limited number of forms and hops, and can miss a lower path. Of 4 candidate hops, 2 were followed to a saddle, and 1 of those proved to be several hops in a row.", "The remaining notes are on the crystal's structure and ground state.", "Spin–orbit coupling takes the ground state's density of states at the Fermi level from 0.00 to 0.04 per eV per atom."]}, "run_times": {"this_property": ["The learned potential PET-MAD, relaxations and nudged elastic bands for an interstitial's hops, then single points of the smaller cell in PET-OMat (65 atoms, at least 2 paths, minima and saddles relaxed again with 321 atoms): 3.9 min on 16 vCPUs (AMD EPYC).", "The learned potential PET-MAD, finite-difference Hessian to precondition DFT's steps, 3 runs (65 atoms): 61 to 68 s each on 4 vCPUs (AMD EPYC), summing to 3.2 min.", "r²SCAN single point, 6 runs (65 atoms, 75 k-points, charged cell): 2.2 to 3.8 min each on 16 vCPUs (AMD EPYC), summing to 17 min.", "Together these used 5.7 vCPU-hours."]}}